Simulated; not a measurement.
{"formula": "Ce(CN2)F", "space_group": "Cmcm", "property": "electric field gradients and quadrupole couplings", "method": {"name": "r²SCAN", "program": "dft", "known_error": "In our tests on 74 crystals, none a known magnet or with a U, 83 quadrupole couplings lay typically 10% from the measured ones, but small ones can be far off, and in four salts with nearly degenerate d orbitals Fe's Mössbauer splittings were mostly 1.6 to 3 times too large."}, "notes": ["The gradients are for atoms at rest. Vzz is the tensor's principal value of largest size. A coupling is the size of eQVzz/h, for the isotope's tabulated quadrupole moment Q (Stone, IAEA, INDC(NDS)-0833, 2021).", "Spin–orbit coupling is left out, which can move the gradients at and beside Ce. In our tests it moved some heavy elements' by next to nothing, and Bi's in Bi₂Se₃ by over half.", "The gradients are those of the magnetic state, whose order, uneven filling of the orbitals or slight distortion can give a site a gradient or an asymmetry that the structure's symmetry forbids. Where it makes a site's atoms differ, the largest is given. An NQR line leaves out the hyperfine field of that order, which would split it.", "The remaining notes are on the crystal's structure and ground state.", "r²SCAN leaves the 4f electron of trivalent Ce at the Fermi level, which can make an insulator a metal. A partly filled 4f shell has several states in r²SCAN, and a calculation can end in one that is up to 0.1 eV per atom above the lowest.", "r²SCAN can choose the wrong magnetic order, or give one to a crystal that really has none."], "caution": "The crystal's structure or ground state is in some doubt; see the notes after the results.", "values": {"sites": {"Ce": {"Vzz_1e21_V_per_m2": null}, "C": {"Vzz_1e21_V_per_m2": -4.19, "asymmetry": 0.02}, "N": {"Vzz_1e21_V_per_m2": 1.01, "asymmetry": 0.77, "Vzz_axis": "towards a neighbouring C", "isotope": "14N", "quadrupole_coupling_size_MHz": 0.499, "highest_NQR_line_MHz": 0.47}, "F": {"Vzz_1e21_V_per_m2": -4.6, "asymmetry": 0.45}}}, "structure": {"cell": {"a": 3.789, "b": 8.762, "c": 7.796}, "sites": [["Ce", "4c", 0, 0.2752, 0.25], ["C", "4a", 0, 0, 0], ["N", "8f", 0, 0.131, 0.5533], ["F", "4c", 0, 0.5864, 0.25]], "relaxed_in": "r²SCAN", "starting_structure": "a calculated one from the Open Quantum Materials Database"}, "ground_state": {"method": "r²SCAN", "program": "dft", "energy_above_hull_meV_per_atom": 0, "magnetic_order": "antiferromagnetic", "kind_of_order_is_decided_in_this_method": false}, "notes_on_the_results": {"notes": ["In 10²¹ V/m², Vzz comes out as +12.4 (asymmetry 0.59) at Ce. That isn't given as a value, since the f shell may be partly filled, and this calculation can't be relied on for which of its orbitals are filled.", "By Löwdin's projections, N's p orbital along the axis of Vzz holds 1.33 electrons, and the two across it 1.38 each on average. These counts move charge from anions to cations, so they compare only between sites with like neighbours, and to about 0.03 electron. In our tests an imbalance of under 0.2 electron followed the gradient poorly.", "The remaining notes are on the crystal's structure and ground state.", "The magnetic order is undecided, since the lowest states are too close to rank with confidence.", "The gap depends on the order: in r²SCAN and on the same k-points, another state, with a net moment of 1.0 μB per formula unit, has a gap that is 0.17 eV narrower.", "Beside the open 4f shell of trivalent Ce, the gap in r²SCAN usually opens at the 4f levels, and one of this size was typically a third of HSE06's in our tests."]}, "run_times": {"this_property": ["r²SCAN single point with electric field gradients (20 atoms, 160 k-points, spin-polarised): 3.0 min on 16 vCPUs (Intel Xeon).", "r²SCAN single point (20 atoms, 160 k-points, spin-polarised): 5.3 min on 16 vCPUs (Intel Xeon).", "Together these used 2.2 vCPU-hours."]}}